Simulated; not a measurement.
{"formula": "Nb4VNi4P4", "space_group": "I4/m", "property": "plasma frequency and Fermi velocity", "method": {"name": "r²SCAN", "program": "The DFT code and BoltzTraP2 26.3.1", "known_error": "In our tests on 28 metals, its plasma frequencies missed the measured ones by 13% in the median and were mostly too high, most of all in the magnets Fe and FeSn, at 1.7 and 2.6 times the measured."}, "notes": ["BoltzTraP2 interpolated the bands from 1311 irreducible k-points. The sums over the Fermi surface are at 300 K, without spin–orbit coupling. The plasma frequency is Drude's, unscreened. All electrons are taken to have one mean free path λ, which isn't calculated. Correlations that make electrons heavier are left out."], "values": {"plasma_frequency_eV": 2.46, "rms_fermi_velocity_1e5_m_per_s": 2.57, "resistivity_times_mean_free_path_1e-16_ohm_m2": 22.0, "lowest_plasma_frequency_eV": 2.38, "highest_plasma_frequency_eV": 2.6, "resistivity_times_mean_free_path_along_best_axis_1e-16_ohm_m2": 19.6, "resistivity_times_mean_free_path_along_worst_axis_1e-16_ohm_m2": 23.5}, "structure": {"cell": {"a": 9.793, "c": 3.514}, "sites": [["Nb", "8h", 0.308, 0.3725, 0], ["V", "2a", 0, 0, 0], ["Ni", "8h", 0.1098, 0.5851, 0], ["P", "8h", 0.0557, 0.2569, 0]], "relaxed_in": "r²SCAN", "starting_structure": "a calculated one, made by putting other elements into a structure from the Materials Project or the Crystallography Open Database and relaxing it with the learned potential PET-OMat"}, "ground_state": {"method": "r²SCAN", "program": "dft", "energy_above_hull_meV_per_atom": 0, "magnetic_order": "none"}, "notes_on_the_results": {"notes": ["The plasma frequency is 2.38 eV in the ab plane and 2.60 along c, with a root mean square of 2.46. On their own k-mesh, these sums have 0.45 states per eV and atom at the Fermi level.", "The resistivity times λ is 23.5 × 10⁻¹⁶ Ω m² in the ab plane and 19.6 along c, with a harmonic mean of 22.0."]}, "run_times": {"this_property": ["r²SCAN single point with band energies, 8 runs (13 atoms, 324 k-points): from 10 s (bands at 96 k-points) to 24 s (bands at 655 k-points) on 16 vCPUs (AMD EPYC), summing to 2.6 min.", "BoltzTraP2, band interpolation and Boltzmann transport, 4 runs (13 atoms): from 4 s (8 bands, 180 irreducible k-points) to 14 s (8 bands, 1,311 irreducible k-points) on 4 vCPUs (AMD EPYC), summing to 28 s.", "Together these used 43 vCPU-minutes."]}}